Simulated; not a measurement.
{"formula": "Tb2O2S", "space_group": "P-3m1", "property": "effective masses", "method": {"name": "r²SCAN without spin–orbit coupling or phonons, as the bare bands' conductivity masses, averaged over each edge's carriers at 300 K", "program": "Our DFT code and BoltzTraP2 26.3.1", "known_error": "We have no test with 4f electrons in the core, and in our tests against HSE06 with spin–orbit coupling, r²SCAN's mean masses were 8% off for the electrons of 12 semiconductors and 13% off for the holes of nine, which were mostly too light."}, "notes": ["A carrier's mass is the harmonic mean over directions.", "The distance to the next band is the least at one k-point, among the states within 0.1 eV of the edge.", "Real 4f levels, which are left out, can lie within the gap, and then take the place of a band edge.", "The remaining notes are on the crystal's structure and ground state.", "Tb is calculated as trivalent, with its 4f electrons held in the core, so their moment and levels are left out. Its PAW file is pslibrary's, regenerated with an added f projector that was set by agreement with VASP.", "The gap in r²SCAN is usually too narrow, but the 4f levels that are left out, above all Pr's and Tb's, can really lie inside a wide gap, and make the real one narrower still."], "structure": {"cell": {"a": 3.812, "c": 6.618}, "sites": [["Tb", "2d", "1/3", "2/3", 0.2827], ["O", "2d", "1/3", "2/3", 0.6289], ["S", "1a", 0, 0, 0]], "relaxed_in": "r²SCAN", "starting_structure": "a calculated one from the Materials Project"}, "values": {"electron_mass_mₑ": 0.66, "electron_masses_by_direction_mₑ": {"in the ab plane": 0.6, "along c": 0.82}, "electron_density_of_states_mass_mₑ": 1.0, "effective_density_of_conduction_states_at_300_K_per_cm3": 2.7e+19, "conduction_bottom_at": "K", "distance_to_the_next_conduction_band_eV": 2.21, "hole_mass_mₑ": 1.1, "hole_masses_by_direction_mₑ": {"in the ab plane": 0.81, "along c": 4.7}, "hole_density_of_states_mass_mₑ": 2.8, "effective_density_of_valence_states_at_300_K_per_cm3": 1.2e+20, "valence_top_at": "A", "distance_to_the_next_valence_band_eV": 0.0}, "ground_state": {"method": "r²SCAN", "program": "our DFT code", "energy_above_hull_meV_per_atom": 0, "magnetic_order_without_4f_moments": "none"}, "notes_on_the_results": {"notes": ["Two bands meet at the valence top."]}, "run_times": {"this_property": ["Our DFT code, r²SCAN single point with band energies, 5 runs (5 atoms, 144 k-points): from 5 s (bands at 320 k-points) to 8 s (bands at 242 k-points) on 4 vCPUs (AMD EPYC), summing to 33 s.", "BoltzTraP2, band interpolation and Boltzmann transport (5 atoms, 4 bands, 495 irreducible k-points): 13 s on 4 vCPUs (AMD EPYC).", "Together these used 3.1 vCPU-minutes."]}}